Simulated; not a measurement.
{"formula": "Fr2LiBiI6", "space_group": "Fm-3m", "property": "spin–orbit splittings at the band edges", "method": {"name": "r²SCAN with spin–orbit coupling", "program": "dft", "known_error": "In our tests on 11 semiconductors with no atom heavier than tellurium, r²SCAN's split-off energies were typically 5% under the measured ones (in Carrier and Wei, arXiv:cond-mat/0403409), while its gaps are usually too narrow, and its spin splittings have had only one test against measurement (Sakano et al., arXiv:1205.3005)."}, "notes": ["The bands, and so the gap, were made self-consistent with spin–orbit coupling, with no atom moved.", "The crystal has an inversion, which with time reversal keeps every level twofold, so no band's spins are split.", "The remaining notes are on the crystal's structure and ground state.", "Nearly all the compounds of Fr from which the hull is built are copies of like elements' compounds, so a missing competing phase is likelier than usual.", "Without spin–orbit coupling, the gap in r²SCAN+rVV10 of a compound of Pb, Bi or Po can be far wider than the real one, as it is in PbTe and Bi₂Te₃.", "With spin–orbit coupling a gap in r²SCAN+rVV10 is usually too narrow, so it needn't be nearer the real one than the gap without."], "caution": "Some of these results are doubtful; see the notes after them.", "values": {"r²SCAN_gap_without_the_coupling_eV": 2.38, "r²SCAN_gap_with_the_coupling_eV": 1.59, "valence_top_at": "Γ", "conduction_bottom_at": "Γ", "valence_spin_splitting_meV": 0, "valence_spin_splitting_coefficient_α_eV_Å": 0, "conduction_spin_splitting_meV": 0, "conduction_spin_splitting_coefficient_α_eV_Å": 0}, "structure": {"cell": {"a": 11.988}, "sites": [["Fr", "8c", 0.25, 0.25, 0.25], ["Li", "4a", 0, 0, 0], ["Bi", "4b", 0.5, 0.5, 0.5], ["I", "24e", 0.2454, 0, 0]], "relaxed_in": "r²SCAN+rVV10", "starting_structure": "a guess, made by putting other elements into another crystal's structure, with its cell estimated from like compounds, by learned potentials and a fit to DFT's volumes"}, "ground_state": {"method": "r²SCAN+rVV10", "program": "dft", "energy_above_hull_meV_per_atom": 18, "magnetic_order": "none"}, "notes_on_the_results": {"notes": ["Without the coupling, the valence edge at Γ is a threefold level. With it, the second pair of levels there lies under 1 meV lower than the first, and the third 321 meV lower. The closest fit to one threefold level has a split-off energy of 321 meV. That doesn't count as a value, since without the coupling another level lies 461 meV lower, and the coupling here may be strong enough to mingle the two.", "Without the coupling, the conduction edge at L has three levels within 1.47 eV. With it, the second pair of levels there lies 1.66 eV higher than the first, and the third 2.33 eV higher. The closest fit to one threefold level has a split-off energy of 1.47 eV. That doesn't count as a value, since levels so far apart may be unrelated, and fit by chance."]}, "run_times": {"this_property": ["r²SCAN single point, 2 runs (10 atoms): 13 s (3×3×3 k-mesh) and 20 s (5×5×5 k-mesh) on 4 vCPUs (Intel Xeon).", "r²SCAN single point with band energies, 4 runs (10 atoms, 3×3×3 k-mesh): from 22 s (bands at 7 k-points) to 49 s (bands at 22 k-points) on 4 vCPUs (Intel Xeon), summing to 2.2 min.", "r²SCAN+SOC single point with band energies (10 atoms, 3×3×3 k-mesh, with a search for the band edges over many further k-points): 2.2 min on 16 vCPUs (Intel Xeon).", "Together these used 46 vCPU-minutes."]}}